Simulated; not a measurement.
{"formula": "Pb3BiV3O12", "space_group": "Cc", "property": "relaxed structure and ground state", "method": {"name": "PBEsol", "program": "dft", "in_general": "The crystal is relaxed with density functional theory in a plane-wave PAW code, using PBEsol, a GGA functional, with spin. DFT starts from a learned potential's guess (PET-MAD or PET-OMat) where that lies near the starting structure, and from the starting structure too where the guess goes far. A few collinear magnetic orders are tried wherever a moment survives, and the relaxation keeps the starting symmetry unless such an order lowers it. All this is at 0 K, for perfectly ordered crystals, without zero-point energy, spin–orbit coupling, a Hubbard U or long-range dispersion forces.", "caveats": ["Spin–orbit coupling, which is left out, may narrow this gap. In our tests on 266 insulators with bismuth, pooled over methods from PBE and r²SCAN to hybrids and G₀W₀, it took 0.45 eV off the gap in the median, and up to 1.7.", "The real crystal is cubic, with Pb and Bi mixed on one site. This is an ordered model of it."]}, "structure": {"cell": {"a": 10.746, "b": 15.194, "c": 9.302, "beta": 125.29}, "sites": [["Pb", "4a", 0, -0.001, 0], ["Pb", "4a", 0.0805, 0.4229, 0.346], ["Pb", "4a", 0.0956, 0.2506, 0.6864], ["Bi", "4a", 0.3354, 0.1657, 0.3453], ["V", "4a", 0.252, 0.372, 0.0994], ["V", "4a", 0.3127, 0.063, 0.9691], ["V", "4a", 0.4421, 0.3103, 0.715], ["O", "4a", 0.0538, 0.1176, 0.1924], ["O", "4a", 0.0678, 0.3465, 0.922], ["O", "4a", 0.1469, 0.0804, 0.77], ["O", "4a", 0.2517, 0.3294, 0.5706], ["O", "4a", 0.2586, 0.4048, 0.278], ["O", "4a", 0.2813, 0.0769, 0.1305], ["O", "4a", 0.3132, 0.4571, 0.0373], ["O", "4a", 0.3624, 0.279, 0.1565], ["O", "4a", 0.3816, 0.0425, 0.4888], ["O", "4a", 0.4443, 0.1342, 0.9927], ["O", "4a", 0.4764, 0.2059, 0.6724], ["O", "4a", 0.4875, 0.322, 0.9222]], "relaxed_in": "PBEsol", "starting_structure": "a calculated one from the Materials Project", "before_relaxation": {"space_group": "Cc", "cell": {"a": 11.003, "b": 15.57, "c": 9.503, "beta": 125.3}, "sites": [["Pb", "4a", 0, 0.0002, 0], ["Pb", "4a", 0.0864, 0.4191, 0.3472], ["Pb", "4a", 0.0964, 0.2487, 0.6815], ["Bi", "4a", 0.3428, 0.1626, 0.3451], ["V", "4a", 0.2538, 0.3735, 0.096], ["V", "4a", 0.3171, 0.0626, 0.9686], ["V", "4a", 0.4443, 0.3114, 0.7163], ["O", "4a", 0.055, 0.116, 0.1949], ["O", "4a", 0.0702, 0.3467, 0.9161], ["O", "4a", 0.1553, 0.0787, 0.7672], ["O", "4a", 0.2532, 0.3279, 0.5711], ["O", "4a", 0.2575, 0.405, 0.2728], ["O", "4a", 0.2792, 0.0784, 0.1244], ["O", "4a", 0.314, 0.4598, 0.0364], ["O", "4a", 0.3662, 0.2824, 0.1552], ["O", "4a", 0.3874, 0.0427, 0.491], ["O", "4a", 0.4486, 0.1339, 0.9962], ["O", "4a", 0.4806, 0.208, 0.675], ["O", "4a", 0.4862, 0.3248, 0.9222]]}}, "values": {"volume_Å3_per_atom": 16.31, "density_g_per_cm3": 6.3, "formation_energy_eV_per_atom": -1.96, "band_gap_eV": 2.52, "least_direct_gap_eV": 2.64, "magnetic_order": "none"}, "notes_on_the_results": {"notes": ["Relaxed Pb₃BiV₃O₁₂: space group Cc, 38 atoms in the primitive cell, 16.31 Å³ per atom, 6.30 g/cm³", "Neighbours: Pb1 and Pb3 have 6 O at 2.30 to 2.79 Å. Pb2 has 6 O (3 at 2.31 to 2.37 and 3 at 2.66 to 2.77 Å). Bi has 6 O (3 at 2.17 to 2.19 and 3 at 2.57 to 2.60 Å). V1, V2 and V3 have 4 O at 1.69 to 1.74 Å [VO₄ tetrahedron, angles 107 to 114°]. O1, O8 and O11 have 1 V at 1.72 to 1.73 Å, 1 Pb at 2.36 to 2.40 Å and 1 Bi at 2.57 to 2.60 Å. O2, O6 and O9 have 1 V at 1.73 to 1.74 Å, 1 Bi at 2.17 to 2.19 Å (V–O–Bi 142 to 143°) and 1 Pb at 2.77 to 2.79 Å. O3 and O5 have 1 V at 1.69 to 1.70 Å and 2 Pb at 2.35 to 2.66 Å. O4, O7, O10 and O12 have 1 V at 1.69 to 1.70 Å and 2 Pb (1 at 2.30 to 2.36 and 1 at 2.66 to 2.77 Å). The shortest Pb–V distance is 3.65 Å and Bi–V 3.66 Å.", "Formation energy: −1.960 eV per atom, from fcc Pb (space group Fm-3m), rhombohedral Bi (space group R-3m), bcc V (space group Im-3m) and O₂ molecules.", "Magnetism: no moments survive from a start with parallel spins.", "Band gap (PBEsol): 2.52 eV, indirect, from the zone-boundary point k = (1, 0, −0.5) to a point near k = (0.03, 0, 0.39). The least direct gap is 2.64 eV, at a point near k = (0, 1, 0.41). Spin–orbit coupling, which is left out, may narrow this gap. In our tests on 266 insulators with bismuth, pooled over methods from PBE and r²SCAN to hybrids and G₀W₀, it took 0.45 eV off the gap in the median, and up to 1.7. Here k is in the reciprocal axes of the conventional cell."]}, "run_times": {"this_calculation": ["The learned potential PET-OMat, first guess at the structure, which DFT may not use (38 atoms): 11 s on 4 vCPUs (AMD EPYC).", "PBEsol single point, 2 runs (38 atoms): 21 s (3×3×3 k-mesh, spin-polarised) and 22 s (4×4×4 k-mesh) on 16 vCPUs (AMD EPYC).", "PBEsol relaxation (38 atoms, 3×3×3 k-mesh, 7 steps): 65 s on 16 vCPUs (AMD EPYC).", "PBEsol single point with band energies, 3 runs (38 atoms, 3×3×3 k-mesh): from 21 s (bands at 30 k-points) to 30 s (bands at 60 k-points) on 16 vCPUs (AMD EPYC), summing to 75 s.", "Together these used 50 vCPU-minutes."]}}